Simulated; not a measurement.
{"property": "core-level binding energies and their shifts (XPS)", "surface": "bare monoclinic ZrO₂(-111)", "species": "C4F6 (hexafluorobutadiene), after a reaction on the surface. It is split into C4F4 (bonded to the surface's O and Zr) and 2 × F (bonded to the surface's Zr). Within the adsorbate 2 C–F bonds opened.", "structure_from": "r²SCAN+rVV10 in our DFT code relaxed it, after a search with a learned potential. That search was for the whole adsorbate and met this product on the way, so other products may lie lower, and the barrier to it wasn't calculated. In that functional it lies at -4.17 eV from the clean slab and the free adsorbate.", "series": ["Core levels of the products of the adsorption of the fluorocarbons on bare monoclinic ZrO₂(-111), changing the carbon frame", "Core levels of the products of the adsorption of C4F6 on bare oxides, changing the oxide", "Core levels of the products of the adsorption of C4F6 on monoclinic ZrO₂(-111), changing how the surface is ended"], "slab": "The slab was cut from the bulk crystal, with 3 trilayers, of which the lowest is held. Its back is bare and relaxed. Here its cell has 72 O, 36 Zr, 6 F and 4 C in all, on 1.33 nm², which makes 0.75 of the added species per nm².", "definition": "A binding energy is the energy that takes one electron out of that atom's core shell, with the other electrons relaxed and the nuclei held, as in the main line of an X-ray photoelectron spectrum (XPS). It counts from the clean face's vacuum level, with the substrate's own lines held where they are on the clean face, as spectra are aligned in practice. A measured spectrum counts from the sample's Fermi level, and so lies several eV lower, so it's the distances between the lines here, the substrate's included, that compare with one. A shift is this line less the other, so that a positive one is a higher binding energy. Its initial-state part is the change in the depth of the shell's Kohn–Sham level without a hole, and its final-state part is the rest, which is negative where the hole is better screened. Satellites, multiplets and vibrations are left out.", "method": "Plane-wave PAW DFT in VASP 6.6.1, in r²SCAN, HSE06 and PBEsol, all on that one structure, with a cutoff of 450 eV, real-space projectors, Gaussian smearing of 0.05 eV, the Γ point, and the Coulomb kernel cut off across the vacuum. The PAW files are O, Zr_sv, F and C. Each energy is the difference of two self-consistent total energies, with and without the hole (ΔSCF). The hole is spherical and has no spin, and the rest of the core is frozen. The runs have no spin. The electron leaves the slab. Our own classical correction turns the thin slab, with a hole in every cell, into a thick solid with one hole. It treats the hole as a charge in a layered dielectric (after Komsa and Pasquarello, Phys. Rev. Lett. 110, 095505, 2013), whose permittivity is the slab's own answer to a field in r²SCAN. With a hole the bands' fillings are held, with few or no empty bands, so VASP's warnings of too few bands and of their order are expected. The energy is minimised until a step gains under 3 meV, or for at most 16 steps (twice, if those still gain over 30), in PBEsol from the ground state's orbitals, and then in each other functional from the last one's. That aims at the state which grows out of the ground state, though where the hole pulls an empty level down, electrons can drift into it. Charges are Bader's, from critic2, and count the hole's own. They're only a rough guide to a shift, since a hole makes its atom's basin swell, and the border between two atoms of one element moves easily. So a species' gain of Bader electrons overstates what the hole draws from the slab, most of all where its atom is bonded to the surface. A bond here is a distance within about 0.4 Å of the sum of two covalent radii.", "scale": "The calculation gives only differences, so each functional is made to match one measured line of each element, which no shift depends on: F 1s at 694.31 eV in HF gas (as given by Beach, 1985); C 1s at 290.84 eV in CH4 gas (as given by Wang and Chong, 2025); Zr 3d5/2 at 178.8 eV from the Fermi level in zirconium (as given by the X-Ray Data Booklet), with HSE06 made to match r²SCAN on ZrCl4 gas instead; O 1s at 539.9 eV in H2O gas (as given by Ozaki et al., 2016). ", "known_errors": "Our lab check was on OH, water and small molecules on oxides, half of them on TiO₂. r²SCAN missed 14 measured shifts between two lines of one element in one sample by 0.30 eV on average, or 11% of their mean size (HSE06 by 0.31 eV and PBEsol by 0.29 eV), and by 1.1 at most, and had the right sign in 14 of the 14 of 0.2 eV or more. It missed 4 distances between lines of unlike elements by 0.34 eV on average, or 0.16% (HSE06 by 0.26 eV and PBEsol by 0.53 eV), and by 0.5 at most. That met our own marks. It had no case like this one, with such a species on this sort of substrate, so these values' errors may be larger. A transition metal's own line in a compound is less sure: r²SCAN missed 6 measured shifts of Ti, Cr, Fe and Co between gases by 0.45 eV on average, or 18% (HSE06 by 0.30 eV). The scale of Zr is set in a metallic crystal, and carries over to other materials less well. On such scales r²SCAN's binding energies of gases were off from measurements by -0.1 to +0.1 eV for Sn, -1.2 to -0.3 eV for Ti, -1.1 to -0.3 eV for Cr, +0.3 to +0.4 eV for Fe and +0.2 to +0.9 eV for Co (at most 0.3%), and no other element was tested. A distance between such a line and another element's has that error too, and shifts between like compounds should be surer. On the molecules by which we chose the PAW files, r²SCAN's shifts differed on average from those of all-electron PySCF, whose whole core relaxes, by 0.03 eV for F (3%; 8 molecules; 0.01 eV in the final-state part alone), 0.05 eV for C (1%; 10 molecules; 0.03 eV in the final-state part alone), 0.05 eV for Zr (2%; 4 molecules; 0.05 eV in the final-state part alone) and 0.03 eV for O (2%; 8 molecules; 0.05 eV in the final-state part alone). In tests on a few insulators and semiconductors, a line moved by 0.03 eV on average and 0.16 at most with the holes twice as far apart, at the same coverage (21 holes, in PBEsol); by 0.03 eV on average and 0.10 at most with a thicker slab (9 holes, in PBEsol); by 0.01 eV on average and 0.08 at most with a finer k-mesh (15 holes, in PBEsol); by 0.03 eV on average and 0.13 at most with a cutoff of 600 eV and exact projectors (9 holes, in r²SCAN). Between our thin slabs of one compound, the distance of the substrate's own lines from each other varies by up to about 0.4 eV (0.7 in SrTiO₃). No shift of a surface species from a free molecule was checked against measurements, and such a one also has the error of the face's vacuum level. The lines are for this coverage, and include the field of the species in the other cells. In three PBEsol tests outside metals, a quarter of the coverage moved a line by 0.14 to 0.37 eV, or 14 to 27% of the species' change to the vacuum level. A line also depends on its structure: bonds 0.02 Å shorter moved one molecule's Hf 4f by 0.22 eV.", "not_calculated": "The lines of 1 further sort of atom in or beside the species.", "substrate": {"about": "Its own lines are of a hole on one atom near the clean slab's middle, which is only 4 Å under its outermost atoms, moved by their initial-state shifts to the mean of that element's atoms there.", "binding_energy_eV": {"Zr 3d5/2": {"r²SCAN": 186.73, "HSE06": 186.76, "PBEsol": 186.43}, "O 1s": {"r²SCAN": 535.15, "HSE06": 535.18, "PBEsol": 535.34}}, "standard_deviation_of_those_atoms'_levels_in_r²SCAN_eV": {"Zr": 0.09, "O": 0.29}, "electronic_permittivity_in_the_slab's_middle_in_r²SCAN": 4.9, "change_of_the_vacuum_level_from_the_clean_face's_in_r²SCAN_eV": 0.53}, "lines": [{"line": "F 1s", "atom": "F1", "which_is": "F, bonded to 2 Zr of the surface", "atoms_like_it_with_itself": 1, "bond_lengths_ang": {"surface Zr": [2.1, 2.46]}, "height_over_the_clean_face's_outermost_heavy_atom_ang": 0.2, "binding_energy_eV": {"r²SCAN": 689.03, "HSE06": 688.95, "PBEsol": 689.06}, "shifts": [{"from": "free C4F6's F bonded to C (the mean of 4 such atoms, at 694.78 eV in r²SCAN)", "eV": {"r²SCAN": -5.74, "HSE06": -5.88, "PBEsol": -5.7}, "initial-state_part_in_r²SCAN_eV": -3.43, "final-state_part_in_r²SCAN_eV": -2.31}], "in_r²SCAN": {"bader_charge_without_and_with_the_hole_e": [-0.77, -0.03], "species'_gain_of_bader_electrons_with_the_hole": 0.19, "correction_for_the_hole's_images_already_included_eV": 2.3}}, {"line": "C 1s", "atom": "C2", "which_is": "C in C4F4, bonded to 2 C, and to Zr of the surface", "atoms_like_it_with_itself": 1, "bond_lengths_ang": {"C": [1.33, 1.48], "surface Zr": [2.44]}, "height_over_the_clean_face's_outermost_heavy_atom_ang": 0.9, "doubt": "Its energy was slow to settle, probably as electrons drifted into a level that the hole pulls down. So every functional's value may include some or all of that transfer, and a measured line may be split, or lie higher. ", "binding_energy_eV": {"r²SCAN": 289.19, "HSE06": 289.41, "PBEsol": 289.32}, "shifts": [{"from": "free C4F6's C bonded to 2 C and F", "eV": {"r²SCAN": -4.98, "HSE06": -4.92, "PBEsol": -4.78}, "initial-state_part_in_r²SCAN_eV": -2.69, "final-state_part_in_r²SCAN_eV": -2.29}], "in_r²SCAN": {"bader_charge_without_and_with_the_hole_e": [0.08, -1.11], "species'_gain_of_bader_electrons_with_the_hole": 0.41, "correction_for_the_hole's_images_already_included_eV": 2.45}}, {"line": "F 1s", "atom": "F3", "which_is": "F, bonded to Zr of the surface", "atoms_like_it_with_itself": 1, "bond_lengths_ang": {"surface Zr": [1.94]}, "height_over_the_clean_face's_outermost_heavy_atom_ang": 1.1, "binding_energy_eV": {"r²SCAN": 688.77, "HSE06": 688.72, "PBEsol": 688.85}, "shifts": [{"from": "free C4F6's F bonded to C (the mean of 4 such atoms, at 694.78 eV in r²SCAN)", "eV": {"r²SCAN": -6.0, "HSE06": -6.11, "PBEsol": -5.91}, "initial-state_part_in_r²SCAN_eV": -3.9, "final-state_part_in_r²SCAN_eV": -2.1}], "in_r²SCAN": {"bader_charge_without_and_with_the_hole_e": [-0.71, 0.02], "species'_gain_of_bader_electrons_with_the_hole": 0.22, "correction_for_the_hole's_images_already_included_eV": 2.4}}, {"line": "F 1s", "atom": "F4", "which_is": "F in C4F4, bonded to C, and to Zr of the surface", "atoms_like_it_with_itself": 1, "bond_lengths_ang": {"C": [1.48], "surface Zr": [2.4]}, "height_over_the_clean_face's_outermost_heavy_atom_ang": 1.1, "binding_energy_eV": {"r²SCAN": 691.59, "HSE06": 691.61, "PBEsol": 691.56}, "shifts": [{"from": "free C4F6's F bonded to C (the mean of 4 such atoms, at 694.78 eV in r²SCAN)", "eV": {"r²SCAN": -3.19, "HSE06": -3.22, "PBEsol": -3.2}, "initial-state_part_in_r²SCAN_eV": -1.07, "final-state_part_in_r²SCAN_eV": -2.12}], "in_r²SCAN": {"bader_charge_without_and_with_the_hole_e": [-0.64, 0.04], "species'_gain_of_bader_electrons_with_the_hole": 0.27, "correction_for_the_hole's_images_already_included_eV": 2.44}}, {"line": "C 1s", "atom": "C5", "which_is": "C in C4F4, bonded to 2 F and C, and to O of the surface", "atoms_like_it_with_itself": 1, "bond_lengths_ang": {"F": [1.33, 1.48], "C": [1.48], "surface O": [1.35]}, "height_over_the_clean_face's_outermost_heavy_atom_ang": 0.9, "binding_energy_eV": {"r²SCAN": 296.07, "HSE06": 296.4, "PBEsol": 295.88}, "shifts": [{"from": "free C4F6's C bonded to 2 F and C", "eV": {"r²SCAN": -0.02, "HSE06": 0.13, "PBEsol": -0.08}, "initial-state_part_in_r²SCAN_eV": 1.04, "final-state_part_in_r²SCAN_eV": -1.06}], "in_r²SCAN": {"bader_charge_without_and_with_the_hole_e": [1.64, 0.59], "species'_gain_of_bader_electrons_with_the_hole": 0.82, "correction_for_the_hole's_images_already_included_eV": 2.44}}, {"line": "C 1s", "atom": "C6", "which_is": "C in C4F4, bonded to F and C, and to O of the surface", "atoms_like_it_with_itself": 1, "bond_lengths_ang": {"F": [1.3], "C": [1.44], "surface O": [1.23]}, "height_over_the_clean_face's_outermost_heavy_atom_ang": 1.4, "rerun": "So r²SCAN and HSE06 were run again from r²SCAN's own ground state, which stops sooner, with less of that transfer, and those are the values here. Where a transfer is real, the first value may be the better one. PBEsol's correction for the images takes the new dipole too. At first r²SCAN gave 294.80 eV.", "doubt": "Its energy was slow to settle, probably as electrons drifted into a level that the hole pulls down. So every functional's value may include some or all of that transfer, and a measured line may be split, or lie higher. ", "binding_energy_eV": {"r²SCAN": 295.02, "HSE06": 295.5, "PBEsol": 294.76}, "shifts": [{"from": "free C4F6's C bonded to 2 F and C", "eV": {"r²SCAN": -1.07, "HSE06": -0.77, "PBEsol": -1.21}, "initial-state_part_in_r²SCAN_eV": 0.67, "final-state_part_in_r²SCAN_eV": -1.74}], "in_r²SCAN": {"bader_charge_without_and_with_the_hole_e": [1.6, 0.5], "species'_gain_of_bader_electrons_with_the_hole": 1.05, "correction_for_the_hole's_images_already_included_eV": 2.39}}, {"line": "F 1s", "atom": "F7", "which_is": "F in C4F4, bonded to C", "atoms_like_it_with_itself": 2, "bond_lengths_ang": {"C": [1.35]}, "height_over_the_clean_face's_outermost_heavy_atom_ang": 2.9, "binding_energy_eV": {"r²SCAN": 692.08, "HSE06": 692.12, "PBEsol": 692.08}, "shifts": [{"from": "free C4F6's F bonded to C (the weighted mean of 6 such atoms, at 694.24 eV in r²SCAN, which lie from 693.71 to 694.79)", "eV": {"PBEsol": -2.14}, "initial-state_part_in_r²SCAN_eV": -0.64, "final-state_part_in_r²SCAN_eV": -1.53}], "in_r²SCAN": {"bader_charge_without_and_with_the_hole_e": [-0.65, 0.06], "species'_gain_of_bader_electrons_with_the_hole": 0.31, "range_of_the_like_atoms'_initial-state_shifts_from_this_one_eV": [0.0, 0.32], "correction_for_the_hole's_images_already_included_eV": 2.66}}, {"line": "F 1s", "atom": "F8", "which_is": "F in C4F4, bonded to C", "atoms_like_it_with_itself": 1, "bond_lengths_ang": {"C": [1.3]}, "height_over_the_clean_face's_outermost_heavy_atom_ang": 2.4, "binding_energy_eV": {"r²SCAN": 693.32, "HSE06": 693.42, "PBEsol": 693.25}, "shifts": [{"from": "free C4F6's F bonded to C (the mean of 4 such atoms, at 694.78 eV in r²SCAN)", "eV": {"r²SCAN": -1.46, "HSE06": -1.41, "PBEsol": -1.51}, "initial-state_part_in_r²SCAN_eV": 0.15, "final-state_part_in_r²SCAN_eV": -1.61}], "in_r²SCAN": {"bader_charge_without_and_with_the_hole_e": [-0.64, 0.07], "species'_gain_of_bader_electrons_with_the_hole": 0.35, "correction_for_the_hole's_images_already_included_eV": 2.58}}, {"line": "C 1s", "atom": "C9", "which_is": "C in C4F4, bonded to 2 C and F", "atoms_like_it_with_itself": 1, "bond_lengths_ang": {"C": [1.33, 1.44], "F": [1.35]}, "height_over_the_clean_face's_outermost_heavy_atom_ang": 1.7, "binding_energy_eV": {"r²SCAN": 292.4, "HSE06": 292.56, "PBEsol": 292.38}, "shifts": [{"from": "free C4F6's C bonded to 2 C and F", "eV": {"r²SCAN": -1.76, "HSE06": -1.77, "PBEsol": -1.72}, "initial-state_part_in_r²SCAN_eV": -0.02, "final-state_part_in_r²SCAN_eV": -1.74}], "in_r²SCAN": {"bader_charge_without_and_with_the_hole_e": [0.38, -0.51], "species'_gain_of_bader_electrons_with_the_hole": 0.36, "correction_for_the_hole's_images_already_included_eV": 2.47}}, {"line": "Zr 3d5/2", "atom": "Zr10", "which_is": "surface Zr bonded to 6 O, and to F and C of the species", "atoms_like_it_with_itself": 1, "bond_lengths_ang": {"O": [2.03, 2.18, 2.22, 2.22, 2.31, 2.44], "species F": [2.1], "species C": [2.44]}, "height_over_the_clean_face's_outermost_heavy_atom_ang": -1.2, "binding_energy_eV": {"r²SCAN": 186.76, "HSE06": 186.79, "PBEsol": 186.42}, "shifts": [{"from": "the substrate's own line", "eV": {"r²SCAN": 0.03, "HSE06": 0.03, "PBEsol": -0.01}, "initial-state_part_in_r²SCAN_eV": -0.01, "final-state_part_in_r²SCAN_eV": 0.04}], "in_r²SCAN": {"bader_charge_without_and_with_the_hole_e": [2.64, 2.67], "correction_for_the_hole's_images_already_included_eV": 2.21}}, {"line": "O 1s", "atom": "O11", "which_is": "surface O bonded to 3 Zr, and to C of the species", "atoms_like_it_with_itself": 1, "bond_lengths_ang": {"Zr": [2.33, 2.37, 2.44], "species C": [1.35]}, "height_over_the_clean_face's_outermost_heavy_atom_ang": -0.4, "binding_energy_eV": {"r²SCAN": 537.45, "HSE06": 537.51, "PBEsol": 537.51}, "shifts": [{"from": "the substrate's own line", "eV": {"r²SCAN": 2.3, "HSE06": 2.34}, "initial-state_part_in_r²SCAN_eV": 1.34, "final-state_part_in_r²SCAN_eV": 0.96}], "in_r²SCAN": {"bader_charge_without_and_with_the_hole_e": [-1.3, -0.78], "correction_for_the_hole's_images_already_included_eV": 2.32}}, {"line": "Zr 3d5/2", "atom": "Zr12", "which_is": "surface Zr bonded to 7 O, and to F of the species", "atoms_like_it_with_itself": 1, "bond_lengths_ang": {"O": "1.97 to 2.38", "species F": [2.46]}, "height_over_the_clean_face's_outermost_heavy_atom_ang": -1.4, "binding_energy_eV": {"r²SCAN": 186.59, "HSE06": 186.61, "PBEsol": 186.3}, "shifts": [{"from": "the substrate's own line", "eV": {"r²SCAN": -0.14, "HSE06": -0.16, "PBEsol": -0.13}, "initial-state_part_in_r²SCAN_eV": -0.23, "final-state_part_in_r²SCAN_eV": 0.09}], "in_r²SCAN": {"bader_charge_without_and_with_the_hole_e": [2.65, 2.7], "correction_for_the_hole's_images_already_included_eV": 2.16}}, {"line": "Zr 3d5/2", "atom": "Zr13", "which_is": "surface Zr bonded to 6 O, and to F of the species", "atoms_like_it_with_itself": 2, "bond_lengths_ang": {"O": [2.11, 2.12, 2.15, 2.16, 2.29, 2.44], "species F": [1.94]}, "height_over_the_clean_face's_outermost_heavy_atom_ang": -0.8, "binding_energy_eV": {"r²SCAN": 186.96, "HSE06": 187.02, "PBEsol": 186.64}, "shifts": [{"from": "the substrate's own line", "eV": {"r²SCAN": 0.23, "HSE06": 0.26, "PBEsol": 0.22}, "initial-state_part_in_r²SCAN_eV": -0.02, "final-state_part_in_r²SCAN_eV": 0.25}], "in_r²SCAN": {"bader_charge_without_and_with_the_hole_e": [2.7, 2.77], "range_of_the_like_atoms'_initial-state_shifts_from_this_one_eV": [0.0, 0.24], "correction_for_the_hole's_images_already_included_eV": 2.2}}], "agreement_of_the_functionals": {"shifts_whose_sign_they_agree_on": 11, "shifts_whose_sign_they_disagree_on": 0, "other_shifts_within_0.1_eV_of_zero_in_one_or_more": 2, "their_mean_span": "0.13 eV, or 6% of the shifts' mean size"}, "clean_face's_top_atoms'_binding_energies_in_r²SCAN_eV": ["O bonded to 2 Zr, 0.0 Å deep: 534.21", "Zr bonded to 6 O, 1.4 Å deep: 186.75", "O bonded to 3 Zr, 0.4 Å deep: 534.88", "Zr bonded to 7 O, 1.4 Å deep: 186.50", "O bonded to 4 Zr, 2.1 Å deep: 535.05", "O bonded to 3 Zr, 0.9 Å deep: 534.73", "O bonded to 3 Zr, 2.5 Å deep: 534.99"], "structure": {"about": "In Å, with z along the outward normal. The atoms with lines are numbered, and the rest of the species and the slab's nearest atoms follow.", "cell_ang": [[11.97, 0.0, 0.0], [-4.981, 11.115, 0.0], [0.0, 0.0, 22.0]], "atoms": ["F1 0.00 0.00 0.00", "C2 0.02 -2.63 0.66", "F3 -4.10 -3.66 0.91", "F4 2.26 -3.41 0.95", "C5 1.44 -2.21 0.67", "C6 -1.50 -4.42 1.20", "F7 0.18 -3.87 2.71", "F8 -1.98 -5.17 2.16", "C9 -0.42 -3.53 1.54", "Zr10 -0.50 -1.46 -1.42", "O11 1.76 -1.90 -0.61", "Zr12 -0.31 1.87 -1.57", "Zr13 -3.84 -3.60 -1.02", "F 1.85 -1.30 1.55", "O -1.89 -4.62 0.05", "O -1.44 2.68 -0.18", "O -2.43 -2.03 -1.13", "O -1.68 0.32 -1.82", "O -5.49 -3.64 -2.33", "O 1.63 1.98 -0.70", "O -4.86 -1.73 -0.76", "O -2.64 -4.56 -2.54", "O 0.90 -0.02 -2.35", "O 0.13 -3.49 -2.08", "O -4.83 -5.65 -0.82", "O -1.98 2.97 -2.70", "O 0.68 3.86 -2.16", "O -0.80 -1.63 -3.70", "Zr 2.73 0.15 -1.12", "Zr 2.16 -4.12 -1.34", "O 0.04 1.99 -3.93", "O 4.24 -0.81 -0.23", "O 4.11 -3.43 -1.42", "O 3.63 -0.70 -2.72", "O 0.88 -5.64 -0.66", "Zr -2.92 3.60 -1.09", "Zr -0.87 -5.52 -1.83", "O 3.37 -5.80 -1.07"]}, "run_times": ["the ground state of a slab in VASP, in PBEsol and then r²SCAN and then HSE06, with its answer to a field (118 atoms): 2,532 s on 16 vCPUs (AMD EPYC).", "a core hole of a slab in VASP, in PBEsol and then r²SCAN and then HSE06, 13 runs (118 atoms): 1,745 to 4,193 s each on 16 vCPUs (AMD EPYC, Intel Xeon).", "a core hole of a slab in VASP, in r²SCAN and then HSE06 (118 atoms): 2,003 s on 16 vCPUs (AMD EPYC)."]}